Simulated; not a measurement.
{"molecule": "TiCp(NMe2)", "what": "How (cyclopentadienyl)(dimethylamido)titanium ionises, takes up an electron and breaks into ions, in the gas", "formula": "C7H11NTi", "ligands": {"Cp": "cyclopentadienyl", "NMe2": "dimethylamido"}, "about": "Each species is calculated as one molecule in vacuum, in its lowest form found. Molecules are chosen to fill series, and some have never been made.", "series": ["The ions of MCp(NMe2), in the gas", "The ions of Ti(NMe2)X, in the gas", "The ions of TiCpX, in the gas", "The ions of TiCp₂₋ₙ(NMe2)ₙ, in the gas", "The ions of TiCp(NMe2)ₙ, in the gas", "Ions by the loss of Cp from MCp(NMe2), in the gas", "Ions by the loss of X from Ti(NMe2)X, in the gas", "Ions by the loss of Cp from TiCpX, in the gas", "Ions by the loss of Cp from TiCp(NMe2)ₙ, in the gas", "Ions by the loss of NMe2 from MCp(NMe2), in the gas", "Ions by the loss of NMe2 from Ti(NMe2)X, in the gas", "Ions by the loss of X from TiCpX, in the gas", "Ions by the loss of NMe2 from TiCp(NMe2)ₙ, in the gas"], "method": {"program": "PySCF 2.15.1, with density fitting. Our own code converges most of its orbitals, by direct minimisation, moves the atoms, and does some of its sums in a faster order.", "structures": "Relaxed in ωB97X-D3(BJ) and def2-TZVP (def2-SVP on C and H past 12 atoms), with core potentials beyond Kr, and with diffuse s and p functions for an anion. Differences of its forces gave the harmonic vibrations. Hirshfeld's charges and spins rest on spherical, spin-restricted Hartree–Fock atoms in their ground configurations, with fractional fillings.", "search": "A neutral's shapes, conformers and spins were searched with the learned potential OrbMol-v2, and then with DFT. Each ion was relaxed in its likely spins, first in def2-SVP, from the neutral's structure, from forms that the potential proposed and, with up to 8 atoms, from stretched and bent ones. NMe2⁺ also started with a hydrogen moved on to the radical's N, O or S. An ion is given in the lowest form that any start reached, even if its bonds changed. Other isomers weren't searched for, and may lie lower.", "energies": "Differences of single points on those structures, with all electrons and scalar relativity (X2C), in x2c-TZVPPall with diffuse s, p and d functions (on H, x2c-TZVPall with a diffuse s). Each electronic state is the lowest found in ωB97X-D3(BJ), and the other methods start from it. Open shells are unrestricted, and so is a singlet where that was found to lower it. The main method is ωB97M-V, whose VV10 term is added after convergence, and B2GP-PLYP is a double hybrid. Each species has the spin that is lowest in ωB97M-V, unless all three other functionals put another lower. PBE0, and r²SCAN more so, tend to spread a hole or an extra electron too widely, which makes such ions too stable. An anion counts only if it holds its electron, in ωB97M-V and at its own structure, since the energy of one that doesn't depends on the basis.", "CCSD(T)": "On BHandHLYP's determinant of the same state, in x2c-QZVPPall with diffuse s to f functions (on H, x2c-TZVPPall with diffuse s and p). The empty orbitals are cut to the natural ones with fillings over about 10⁻⁴, and MP2 adds the rest. The valence is correlated, with the outer core of groups 1 to 12 and the filled d shell of groups 13 and 14. It isn't extrapolated to a complete basis.", "shared_terms": "Every method's value includes the same spin–orbit shift, from two-component X2C with Boettger's screening, in a split-valence basis, with 30% exact and 70% non-collinear Slater exchange, whose spin part is scaled where a transition metal's spin would otherwise change. In tests that scaling itself lowered a state by up to 0.14 eV (2% of an ionisation energy), and which states had it isn't recorded. The shift can also miss much of a degenerate level's lowering, which matters most in small radicals of heavy metals. Adiabatic values and thresholds are for 0 K, with the same unscaled zero-point energies. Vertical ones have none. An affinity is positive where the anion lies below the neutral.", "neutrals_whose_search_was_refined_in_PBE0-D3(BJ)_in_dft": ["TiCp(NMe2)", "Ti(NMe2)", "Cp", "NMe2"]}, "checks_against_measurements": ["On 24 measured vertical ionisation energies of transition metals' compounds (d⁰ and d¹⁰ halides and oxides, metallocenes and two carbonyls), ωB97M-V is off by a mean of 0.22 eV (2.3%), which passes the limit of 5% that was set beforehand, as do its trends. It had no case like this one, so this counts as unchecked.", "On 23 measured adiabatic ionisation energies of transition metals' compounds (small oxides, carbonyls, Cp compounds and three monofluorides), ωB97M-V is off by a mean of 0.22 eV (2.9%), which passes the limit of 5% that was set beforehand, as do its trends. It had no case like this one, so this counts as unchecked.", "On 36 measured adiabatic electron affinities of transition metals' compounds (mostly oxides and carbonyls, with only two halides), ωB97M-V is off by a mean of 0.20 eV (9.8%), which passes the limit of 12% that was set beforehand, as do its trends. It had no case like this one, so this counts as unchecked.", "On 14 measured vertical detachment energies (two thirds of them of metal halides' closed-shell anions), ωB97M-V is off by a mean of 0.13 eV (2.7%), but that is too few to judge. It gave no value for 1 more. Its mean signed error is -2.0%, and its largest is 0.22 eV. Its differences between related molecules are 17% off, and 5 of the 5 that are clearly not zero have the right sign. The other methods' mean errors are PBE0-D3(BJ) 11.1% on 14, r²SCAN-D4 15.0% on 14, B2GP-PLYP-D3(BJ) 5.4% on 14, CCSD(T) 1.2% on 14.", "On 16 measured thresholds of dissociative ionisation (of halomethanes, three hydrides and three carbonyls), ωB97M-V is off by a mean of 0.25 eV (2.1%), which passes the limit of 3% that was set beforehand, as do its trends. It had no case like this one, so this counts as unchecked.", "Vertical affinities and the other thresholds have no check of their own."], "check_of_the_search": "120 of these molecules, of up to 25 atoms, were drawn at random and calculated again from other starts, with twice the search. Of 63 main-group ones, 59 kept their ionisation energies and adiabatic affinity within 0.05 eV (about 0.5% of an ionisation energy), and in 1 a value changed by over 0.2 eV or only one search found the ion. Of 57 with a transition metal, 54 kept their ionisation energies and adiabatic affinity within 0.05 eV (about 0.5% of an ionisation energy), and in none a value changed by over 0.2 eV or only one search found the ion.", "check_in_a_second_code": "Psi4 1.11 repeated ωB97M-V's single points for 56 small molecules drawn at random, from its own first guess and with no search for the electronic state. Of 99 adiabatic ionisation energies and affinities, 88 agree within 0.02 eV (about 0.2% of an ionisation energy, or 1% of an affinity), and 9 differ by over 0.1 eV. In 8 of those Psi4's total energies are the higher, as they would be if it stopped in a higher state. The median difference is 0.3 meV. ", "doubts": ["Some of these results are doubtful; see the notes after them."], "ionisation": {"vertical_ionisation_energy": {"eV": {"ωB97M-V": 5.86, "PBE0-D3(BJ)": 5.83, "r²SCAN-D4": 5.84, "B2GP-PLYP-D3(BJ)": 5.74, "CCSD(T)": 5.84}, "agreement": "They agree on its sign, and span 0.12 eV (2% of ωB97M-V's).", "of_which_eV": {"spin–orbit": 0.0}}, "adiabatic_ionisation_energy": {"eV": {"ωB97M-V": 5.62, "PBE0-D3(BJ)": 5.57, "r²SCAN-D4": 5.57, "B2GP-PLYP-D3(BJ)": 5.5, "CCSD(T)": 5.56}, "agreement": "They agree on its sign, and span 0.12 eV (2% of ωB97M-V's).", "of_which_eV": {"zero-point": 0.06, "spin–orbit": 0.0}}, "the_ion's_relaxation_from_the_neutral's_structure_in_ωB97M-V_eV": -0.3, "the_orbital_that_is_emptied_in_ωB97M-V": {"percent_on": {"Ti 3d": 72, "Ti 4s": 21}, "rms_radius_Å": 1.4, "without_that_electron_it_is_a": "doublet"}}, "attachment": {"adiabatic_electron_affinity": {"eV": {"ωB97M-V": 0.02, "PBE0-D3(BJ)": 0.22, "r²SCAN-D4": 0.28, "B2GP-PLYP-D3(BJ)": 0.09}, "agreement": "They leave its sign open, as one is within 0.05 eV of zero, and span 0.26 eV.", "no_value": {"CCSD(T)": "Its run crashed, or ran out of time or memory."}, "of_which_eV": {"zero-point": 0.09, "spin–orbit": 0.0}}, "anion's_vertical_detachment_energy": {"eV": {"ωB97M-V": 0.07, "PBE0-D3(BJ)": 0.29, "r²SCAN-D4": 0.37, "B2GP-PLYP-D3(BJ)": 0.14}, "agreement": "They agree on its sign, and span 0.30 eV (429% of ωB97M-V's).", "no_value": {"CCSD(T)": "Its run crashed, or ran out of time or memory."}, "of_which_eV": {"spin–orbit": 0.0}}, "the_extra_electron's_orbital_in_the_relaxed_anion_in_ωB97M-V": {"percent_on": {"Ti 3d": 87, "C 2p": 10}, "rms_radius_Å": 1.5, "without_that_electron_it_is_a": "triplet"}, "notes": ["At the neutral's structure, TiCp(NMe2)⁻ isn't bound in these calculations, so no vertical affinity is given."]}, "breaking": {"a_threshold_is": "The least energy that an electron has to bring, for two parts at rest in their lowest forms. An ion can appear later than that, since no barrier or rate of breaking is calculated, and attachment happens only at the molecule's resonances, which aren't calculated either. A negative threshold means that the step gives out energy. To break a bond into neutrals or an ion pair, an electron usually has to excite the molecule first, which can take several eV more than the energy given. Only the breaks that are listed were calculated, and another, such as one within a ligand or the loss of H2 or HX, may need less.", "breaks": [{"parts": [{"species": "Ti(NMe2)", "name": "(dimethylamido)titanium", "spins": {"Ti(NMe2)": "quartet", "Ti(NMe2)⁺": "triplet", "Ti(NMe2)⁻": "triplet"}, "in_ωB97M-V_eV": {"adiabatic ionisation energy": 5.81, "adiabatic electron affinity": 0.77}}, {"species": "Cp", "name": "cyclopentadienyl radical", "spins": {"Cp": "doublet", "Cp⁺": "triplet", "Cp⁻": "singlet"}, "in_ωB97M-V_eV": {"adiabatic ionisation energy": 8.32, "adiabatic electron affinity": 1.78}}], "thresholds": [{"bond dissociation energy at 0 K": "TiCp(NMe2) → Ti(NMe2) + Cp", "eV": {"ωB97M-V": 4.37, "PBE0-D3(BJ)": 4.26, "r²SCAN-D4": 4.2, "B2GP-PLYP-D3(BJ)": 4.45, "CCSD(T)": 4.62}, "agreement": "They agree on its sign, and span 0.42 eV (10% of ωB97M-V's).", "of_which_eV": {"zero-point": -0.16, "spin–orbit": 0.0}}, {"dissociative ionisation": "e⁻ + TiCp(NMe2) → Ti(NMe2)⁺ + Cp + 2 e⁻", "eV": {"ωB97M-V": 10.18, "PBE0-D3(BJ)": 10.15, "r²SCAN-D4": 10.06, "B2GP-PLYP-D3(BJ)": 10.34, "CCSD(T)": 10.54}, "agreement": "They agree on its sign, and span 0.48 eV (5% of ωB97M-V's).", "of_which_eV": {"zero-point": -0.15, "spin–orbit": 0.0}, "dissociation_energy_of_TiCp(NMe2)⁺_into_these_in_ωB97M-V_eV": 4.56}, {"dissociative ionisation": "e⁻ + TiCp(NMe2) → Ti(NMe2) + Cp⁺ + 2 e⁻", "eV": {"ωB97M-V": 12.69, "PBE0-D3(BJ)": 12.5, "r²SCAN-D4": 12.39, "B2GP-PLYP-D3(BJ)": 12.64, "CCSD(T)": 13.02}, "agreement": "They agree on its sign, and span 0.63 eV (5% of ωB97M-V's).", "of_which_eV": {"zero-point": -0.08, "spin–orbit": 0.0}, "dissociation_energy_of_TiCp(NMe2)⁺_into_these_in_ωB97M-V_eV": 7.07}, {"dissociative attachment": "e⁻ + TiCp(NMe2) → Ti(NMe2)⁻ + Cp", "eV": {"ωB97M-V": 3.6, "PBE0-D3(BJ)": 3.69, "r²SCAN-D4": 3.72, "B2GP-PLYP-D3(BJ)": 3.77, "CCSD(T)": 3.76}, "agreement": "They agree on its sign, and span 0.17 eV (5% of ωB97M-V's).", "of_which_eV": {"zero-point": -0.19, "spin–orbit": 0.0}, "dissociation_energy_of_TiCp(NMe2)⁻_into_these_in_ωB97M-V_eV": 3.62}, {"dissociative attachment": "e⁻ + TiCp(NMe2) → Ti(NMe2) + Cp⁻", "eV": {"ωB97M-V": 2.59, "PBE0-D3(BJ)": 2.52, "r²SCAN-D4": 2.51, "B2GP-PLYP-D3(BJ)": 2.62, "CCSD(T)": 2.81}, "agreement": "They agree on its sign, and span 0.30 eV (12% of ωB97M-V's).", "of_which_eV": {"zero-point": -0.16, "spin–orbit": 0.0}, "dissociation_energy_of_TiCp(NMe2)⁻_into_these_in_ωB97M-V_eV": 2.61}, {"ion pair": "e⁻ + TiCp(NMe2) → Ti(NMe2)⁺ + Cp⁻ + e⁻", "eV": {"ωB97M-V": 8.4, "PBE0-D3(BJ)": 8.42, "r²SCAN-D4": 8.37, "B2GP-PLYP-D3(BJ)": 8.5, "CCSD(T)": 8.72}, "agreement": "They agree on its sign, and span 0.35 eV (4% of ωB97M-V's).", "of_which_eV": {"zero-point": -0.14, "spin–orbit": 0.0}}]}, {"parts": [{"species": "TiCp", "name": "(cyclopentadienyl)titanium", "spins": {"TiCp": "quartet", "TiCp⁺": "triplet", "TiCp⁻": "triplet"}, "in_ωB97M-V_eV": {"adiabatic ionisation energy": 5.41, "adiabatic electron affinity": 0.54}}, {"species": "NMe2", "name": "dimethylaminyl radical", "spins": {"NMe2": "doublet", "NMe2⁺": "singlet", "NMe2⁻": "singlet"}, "in_ωB97M-V_eV": {"adiabatic ionisation energy, to NMe2⁺ (rearranged)": 5.76, "adiabatic electron affinity": 0.47}, "notes": ["NMe2⁺ has 1 stretched or broken C–H bond (1.97 Å) and 1 new N–H contact at a bonding distance (1.02 Å).", "In the search's def2-SVP, the lowest form with the neutral's bonds is a triplet 3.2 eV higher, which may not be a minimum."]}], "thresholds": [{"bond dissociation energy at 0 K": "TiCp(NMe2) → TiCp + NMe2", "eV": {"ωB97M-V": 3.67, "PBE0-D3(BJ)": 3.57, "r²SCAN-D4": 3.6, "B2GP-PLYP-D3(BJ)": 3.7, "CCSD(T)": 3.84}, "agreement": "They agree on its sign, and span 0.27 eV (7% of ωB97M-V's).", "of_which_eV": {"zero-point": -0.11, "spin–orbit": 0.0}}, {"dissociative ionisation": "e⁻ + TiCp(NMe2) → TiCp⁺ + NMe2 + 2 e⁻", "eV": {"ωB97M-V": 9.08, "PBE0-D3(BJ)": 9.07, "r²SCAN-D4": 9.13, "B2GP-PLYP-D3(BJ)": 9.22, "CCSD(T)": 9.42}, "agreement": "They agree on its sign, and span 0.35 eV (4% of ωB97M-V's).", "of_which_eV": {"zero-point": -0.1, "spin–orbit": 0.0}, "dissociation_energy_of_TiCp(NMe2)⁺_into_these_in_ωB97M-V_eV": 3.47}, {"dissociative ionisation": "e⁻ + TiCp(NMe2) → TiCp + NMe2⁺ (rearranged) + 2 e⁻", "eV": {"ωB97M-V": 9.43, "PBE0-D3(BJ)": 9.46, "r²SCAN-D4": 9.59, "B2GP-PLYP-D3(BJ)": 9.43, "CCSD(T)": 9.57}, "agreement": "They agree on its sign, and span 0.16 eV (2% of ωB97M-V's).", "of_which_eV": {"zero-point": 0.04, "spin–orbit": 0.0}, "dissociation_energy_of_TiCp(NMe2)⁺_into_these_in_ωB97M-V_eV": 3.81}, {"dissociative attachment": "e⁻ + TiCp(NMe2) → TiCp⁻ + NMe2", "eV": {"ωB97M-V": 3.13, "PBE0-D3(BJ)": 3.24, "r²SCAN-D4": 3.21, "B2GP-PLYP-D3(BJ)": 3.26, "CCSD(T)": 3.25}, "agreement": "They agree on its sign, and span 0.13 eV (4% of ωB97M-V's).", "of_which_eV": {"zero-point": -0.13, "spin–orbit": 0.0}, "dissociation_energy_of_TiCp(NMe2)⁻_into_these_in_ωB97M-V_eV": 3.15}, {"dissociative attachment": "e⁻ + TiCp(NMe2) → TiCp + NMe2⁻", "eV": {"ωB97M-V": 3.21, "PBE0-D3(BJ)": 3.17, "r²SCAN-D4": 3.2, "B2GP-PLYP-D3(BJ)": 3.24, "CCSD(T)": 3.33}, "agreement": "They agree on its sign, and span 0.16 eV (5% of ωB97M-V's).", "of_which_eV": {"zero-point": -0.18, "spin–orbit": 0.0}, "dissociation_energy_of_TiCp(NMe2)⁻_into_these_in_ωB97M-V_eV": 3.22}, {"ion pair": "e⁻ + TiCp(NMe2) → TiCp⁺ + NMe2⁻ + e⁻", "eV": {"ωB97M-V": 8.62, "PBE0-D3(BJ)": 8.67, "r²SCAN-D4": 8.73, "B2GP-PLYP-D3(BJ)": 8.76, "CCSD(T)": 8.91}, "agreement": "They agree on its sign, and span 0.29 eV (3% of ωB97M-V's).", "of_which_eV": {"zero-point": -0.17, "spin–orbit": 0.0}}]}], "notes": ["In ωB97M-V the lowest dissociative ionisation here is e⁻ + TiCp(NMe2) → TiCp⁺ + NMe2 + 2 e⁻, at 9.08 eV. It's the lowest in the other methods too.", "In ωB97M-V the lowest dissociative attachment here is e⁻ + TiCp(NMe2) → Ti(NMe2) + Cp⁻, at 2.59 eV. It's the lowest in the other methods too."]}, "structures": [{"species": "TiCp(NMe2)", "spin": "triplet", "⟨S²⟩_in_ωB97M-V": 2.01, "spins_relaxed": ["singlet", "triplet"], "electronic_energies_of_other_low_spins_over_this_one_eV": {"singlet": {"ωB97M-V": 0.29, "PBE0-D3(BJ)": 0.31, "r²SCAN-D4": 0.34, "B2GP-PLYP-D3(BJ)": 0.32, "note": "This is a mixture of spins (⟨S²⟩ is 0.95 in ωB97M-V), so the pure singlet's gap may differ much. It's probably about twice as large."}}, "in_ωB97X-D3(BJ)": {"parts": [{"part": "Ti", "count": 1, "Hirshfeld_charge_e": 0.3, "Hirshfeld_spin": 1.77}, {"part": "Cp", "count": 1, "distances_Å": {"Ti–C": [2.308, 2.346, 2.352, 2.418, 2.421]}, "Hirshfeld_charge_e": -0.12, "Hirshfeld_spin": 0.16}, {"part": "NMe2", "count": 1, "distances_Å": {"Ti–N": 1.929}, "Hirshfeld_charge_e": -0.18, "Hirshfeld_spin": 0.07}], "angles_degrees": {"Cp–Ti–N": [157]}, "zero_point_energy_eV": 4.505, "atoms_Å": "Ti 0.000 0.000 0.000; C 2.030 0.341 1.044; C 1.702 1.572 0.406; C 1.737 1.360 -0.997; C 2.082 0.008 -1.231; C 2.260 -0.629 0.027; H 2.119 0.178 2.118; H 1.487 2.517 0.906; H 1.529 2.108 -1.763; H 2.183 -0.466 -2.208; H 2.552 -1.668 0.184; C -2.561 -0.288 -0.181; N -1.618 -0.571 0.883; C -2.241 -1.082 2.075; H -2.031 0.144 -1.072; H -3.328 0.464 0.096; H -3.087 -1.186 -0.565; H -2.773 -2.038 1.894; H -1.477 -1.264 2.847; H -2.983 -0.372 2.496"}}, {"species": "TiCp(NMe2)⁺", "spin": "doublet", "⟨S²⟩_in_ωB97M-V": 0.76, "spins_relaxed": ["doublet", "quartet"], "starts_relaxed": {"by the learned potential": 28, "by DFT": 3}, "in_ωB97X-D3(BJ)": {"parts": [{"part": "Ti", "count": 1, "Hirshfeld_charge_e": 0.64, "Hirshfeld_spin": 0.96}, {"part": "Cp", "count": 1, "distances_Å": {"Ti–C": [2.267, 2.267, 2.32, 2.324, 2.373]}, "Hirshfeld_charge_e": 0.23, "Hirshfeld_spin": 0.05}, {"part": "NMe2", "count": 1, "distances_Å": {"Ti–N": 1.838}, "Hirshfeld_charge_e": 0.13, "Hirshfeld_spin": -0.02}], "angles_degrees": {"Cp–Ti–N": [158]}, "zero_point_energy_eV": 4.56, "atoms_Å": "Ti 0.000 0.000 0.000; C -0.978 -0.991 -1.922; C -1.873 -1.101 -0.828; C -2.219 0.220 -0.405; C -1.522 1.141 -1.233; C -0.742 0.387 -2.164; H -0.527 -1.823 -2.467; H -2.254 -2.031 -0.403; H -2.910 0.476 0.401; H -1.581 2.229 -1.177; H -0.098 0.800 -2.943; C 0.262 -0.571 2.373; N 0.873 0.461 1.551; C 1.918 1.256 2.171; H -0.349 -0.163 3.195; H 0.992 -1.296 2.772; H -0.462 -1.178 1.751; H 2.328 1.967 1.439; H 2.737 0.616 2.540; H 1.514 1.830 3.021"}}, {"species": "TiCp(NMe2)⁻", "spin": "quartet", "⟨S²⟩_in_ωB97M-V": 3.76, "spins_relaxed": ["doublet", "quartet"], "electronic_energies_of_other_low_spins_over_this_one_eV": {"doublet": {"ωB97M-V": -0.03, "PBE0-D3(BJ)": 0.14, "r²SCAN-D4": 0.17, "B2GP-PLYP-D3(BJ)": 0.13, "note": "This is a mixture of spins (⟨S²⟩ is 1.48 in ωB97M-V), so the pure doublet's gap may differ much."}}, "starts_relaxed": {"by the learned potential": 48, "by DFT": 5}, "in_ωB97X-D3(BJ)": {"parts": [{"part": "Ti", "count": 1, "Hirshfeld_charge_e": 0.03, "Hirshfeld_spin": 2.38}, {"part": "Cp", "count": 1, "distances_Å": {"Ti–C": [2.362, 2.364, 2.364, 2.366, 2.366]}, "Hirshfeld_charge_e": -0.56, "Hirshfeld_spin": 0.5}, {"part": "NMe2", "count": 1, "distances_Å": {"Ti–N": 2.043}, "Hirshfeld_charge_e": -0.47, "Hirshfeld_spin": 0.12}], "angles_degrees": {"Cp–Ti–N": [179]}, "zero_point_energy_eV": 4.414, "atoms_Å": "Ti 0.000 0.000 0.000; C -1.522 -1.447 -1.085; C -0.370 -2.213 -0.744; C 0.737 -1.694 -1.478; C 0.269 -0.607 -2.271; C -1.127 -0.452 -2.026; H -2.532 -1.601 -0.700; H -0.343 -3.060 -0.056; H 1.760 -2.073 -1.448; H 0.871 -0.006 -2.954; H -1.782 0.285 -2.494; C -0.077 2.653 1.590; N 0.375 1.291 1.538; C 1.131 0.962 2.714; H -0.737 2.859 2.470; H 0.764 3.389 1.658; H -0.657 2.909 0.686; H 2.037 1.604 2.844; H 1.481 -0.085 2.675; H 0.538 1.073 3.657"}}], "notes_on_the_results": {"doubts": ["ωB97M-V is 0.35 eV from CCSD(T) for e⁻ + TiCp(NMe2) → Ti(NMe2)⁺ + Cp + 2 e⁻, so the main value is unsure.", "The methods disagree on the spin of TiCp(NMe2)⁻: the doublet is lower in ωB97M-V, by up to 0.03 eV. The relaxed TiCp(NMe2)⁻ is taken as the quartet in every method.", "The doublet of Ti(NMe2) lies too close to its quartet to be sure of its spin.", "In B2GP-PLYP-D3(BJ), Ti(NMe2)⁺ slid away from the electronic state that it started in.", "The doublet of TiCp lies too close to its quartet to be sure of its spin.", "The methods disagree on the spin of TiCp⁻: the quintet is lower in PBE0-D3(BJ) and r²SCAN-D4, by up to 0.15 eV. The relaxed TiCp⁻ is taken as the triplet in every method.", "In r²SCAN-D4, TiCp⁻ slid away from the electronic state that it started in.", "TiCp(NMe2)⁻ holds its electron so weakly that more diffuse functions might bind it markedly more."]}, "run_times": ["ωB97X-D3(BJ) relaxations of a neutral species, with its vibrations, and its single points in four functionals and with spin–orbit coupling, and its ions at that structure, its Hartree–Fock orbitals and its dipole in small fields, in PySCF, 2 runs (11 to 20 atoms): 1,520 to 3,501 s each on 8 vCPUs (AMD EPYC).", "CCSD(T) in a quadruple-zeta basis, in PySCF, 3 runs (20 atoms): 13,177 to 20,622 s each on 32 vCPUs (AMD EPYC, Intel Xeon).", "search over the ions' shapes, conformers and spins, with the learned potential OrbMol-v2, 5 runs (9 to 20 atoms): 28 to 215 s each on 4 vCPUs (AMD EPYC).", "ωB97X-D3(BJ) relaxations of a cation, with its vibrations, and its single points in four functionals and with spin–orbit coupling, in PySCF, 2 runs (11 to 20 atoms): 994 to 2,288 s each on 8 vCPUs (AMD EPYC).", "ωB97X-D3(BJ) relaxations of an anion, with its vibrations, and its single points in four functionals and with spin–orbit coupling, in PySCF, 2 runs (11 to 20 atoms): 2,276 to 3,540 s each on 8 vCPUs (Intel Xeon).", "CCSD(T) in a quadruple-zeta basis, in PySCF, with no result as it ran out of memory, 2 runs: 7,101 to 8,622 s each on 32 vCPUs (AMD EPYC, Intel Xeon).", "CCSD(T) in a quadruple-zeta basis, in PySCF, with no result as it passed its time limit: 21,604 s on 60 vCPUs (AMD EPYC).", "CCSD(T) in a quadruple-zeta basis, in PySCF (20 atoms): 13,344 s on 60 vCPUs (Intel Xeon).", "ωB97X-D3(BJ) relaxations of a neutral species, with its vibrations, and its single points in four functionals and with spin–orbit coupling, and its ions at that structure, its Hartree–Fock orbitals and its dipole in small fields, in PySCF, 3 runs (9 to 10 atoms): 333 to 1,834 s each on 4 vCPUs (AMD EPYC).", "CCSD(T) in a quadruple-zeta basis, in PySCF, 9 runs (10 atoms): 145 to 1,164 s each on 8 vCPUs (AMD EPYC, Intel Xeon).", "ωB97X-D3(BJ) relaxations of a cation, with its vibrations, and its single points in four functionals and with spin–orbit coupling, in PySCF, 3 runs (9 to 10 atoms): 185 to 1,402 s each on 4 vCPUs (AMD EPYC, Intel Xeon).", "ωB97X-D3(BJ) relaxations of an anion, with its vibrations, and its single points in four functionals and with spin–orbit coupling, in PySCF, 3 runs (9 to 10 atoms): 236 to 1,505 s each on 4 vCPUs (AMD EPYC).", "search over shapes, conformers and spins, with the learned potential OrbMol-v2 (11 atoms): 21 s on 4 vCPUs (Intel Xeon).", "CCSD(T) in a quadruple-zeta basis, in PySCF, 6 runs (11 atoms): 770 to 1,972 s each on 16 vCPUs (AMD EPYC).", "CCSD(T) in a quadruple-zeta basis, in PySCF, 3 runs (9 atoms): 47 to 250 s each on 4 vCPUs (AMD EPYC, Intel Xeon)."]}